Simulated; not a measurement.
{"formula": "Rh2Ge3Se3", "space_group": "R-3", "property": "point defect", "of": {"defect": "Cl on Se's site", "site": ["Se", "18f", 0.0242, 0.1866, 0.3338]}, "method": {"name": "DD-RSH-CAM supercell at one k-point, with the atoms held where r²SCAN left them after a search in PBEsol, and corrected for its size", "program": "VASP 6.6.1, with our DFT code for the band gap and the permittivities, and pydefect 0.10.1 for the correction", "known_error": "Seventeen donors' levels were 0.19 eV from measured ones on average, but the six deeper than 0.1 eV were 0.4 off and the worst 1.7."}, "notes": ["Only the nearest neighbours are listed, so longer bonds may be left out.", "A shallow level's depth isn't the hybrid's own, since the model takes its mass and permittivity from the study in r²SCAN."], "caution": "Some of these results are doubtful; see the notes after them.", "values": {"host_band_gap_eV": 0.88, "stable_charges": [1, 0], "transition_levels": [{"charges": "+1/0", "above_valence_band_eV": 0.84, "below_conduction_band_eV": 0.04, "kind": "shallow donor"}]}, "structure": {"cell": {"a": 12.125, "c": 14.93}, "sites": [["Rh", "6c", 0, 0, 0.2469], ["Rh", "18f", 0.0011, 0.4973, 0.2491], ["Ge", "18f", 0.0106, 0.174, 0.8391], ["Ge", "18f", 0.0587, 0.6036, 0.106], ["Se", "18f", 0.0242, 0.1866, 0.3338], ["Se", "18f", 0.0509, 0.597, 0.5966]], "relaxed_in": "r²SCAN", "starting_structure": "a calculated one from the Materials Project"}, "ground_state": {"method": "r²SCAN", "program": "our DFT code", "energy_above_hull_meV_per_atom": 0, "magnetic_order": "none"}, "notes_on_the_results": {"notes": ["Charges from +1 to −1 were calculated, in a supercell of 64 atoms whose images lie 12.1 Å apart. There, at one mean-value k-point, away from Γ, VASP relaxed eleven defect structures with PBEsol, and then, with r²SCAN, the best at each charge that the defect held. A relaxation stops, often at its first step in the second functional, once it is predicted to gain under 4 meV more in the first or 8 meV in the second, and that gain is counted. One that runs out of steps may have up to 50 meV left. The size correction (after Kumagai and Oba) uses a static permittivity of 22. Of two sites it is on the one that is lowest at a charge of +1, by 0.01 eV in PBEsol. Its other charges were started only there, and on another site its levels may differ.", "VASP then ran DD-RSH-CAM on two of the defect's structures and on the perfect cell, with the atoms held. Those are the states that were stable in r²SCAN or might become so, and the hybrid hasn't tested any other charge. The valence-band top is the perfect cell's highest level, moved by r²SCAN's step from its k-point to the true top, and the gap of 0.9 eV is DD-RSH-CAM's by our DFT code. DD-RSH-CAM's share of exact exchange falls from 100% at short range to 6% at long range, which is the inverse of the crystal's electronic permittivity, and is half way between at 0.4 Å. Where a band edge is made of d levels whose shell isn't full, DD-RSH-CAM's gap can be far too wide: by 1 to 3 eV in the monoxides from MnO to NiO (Liu et al., 2020, J. Phys.: Condens. Matter 32, 015502). In our tests it is 0.7 eV too wide in TiO₂, whose shell is empty, and in LiCoO₂, whose cobalt has no moment, it is 6.5 eV where HSE06 gives 4.2.", "As the Fermi level rises through the gap, the defect's charge goes from +1 to 0. (+1/0) is shallow: no deeper state of its electron was found, and a hydrogen-like model with a calculated band mass of 1.3 free-electron masses binds it by roughly 0.038 eV. No negative state was found to be stable in the gap.", "Counting from the valence-band top, the study from r²SCAN's energies, in HSE06's gap of 1.0 eV, has (+1/0) shallow, about 0.038 eV from the conduction-band bottom by a hydrogen-like model.", "At a charge of +1, it has 2 Rh at 2.48 to 2.53 Å and 1 Ge at 2.55 Å, where Se had 2 Rh at 2.50 to 2.55 Å and 2 Ge at 2.52 to 2.68 Å (of which 1 Ge is now 3.14 Å away).", "In DD-RSH-CAM some of the charge is in a band at a charge of 0, so that state is left out.", "This method can miss carriers that trap themselves on low-spin Co in its oxides, so it may miss one on Rh here, and a shallow level may in truth be deep. At a charge of −1 the extra electrons spread widely from each of the search's usual starting structures that settled in PBEsol, whose conduction band lies too low. So four distorted starting structures were relaxed again at a k-point where that band lies 0.09 eV higher. None gave a settled structure with those electrons localised in the gap. A DX centre isn't ruled out.", "These further numbers aren't settled. A state at a charge of 0 isn't counted, since some of the charge is in a band. If it is counted, then by DD-RSH-CAM's own states, at +1 and 0, (+1/0) lies 0.24 eV below the conduction-band bottom. The energy of so spread an electron depends on the cell. At its one k-point, the perfect crystal's lowest empty level lies 0.12 eV above the conduction-band bottom, and the electron gains up to 0.11 eV by exchange with itself.", "The remaining notes are on the crystal's structure and ground state.", "At its size, the gap in r²SCAN is typically 20 to 40% too narrow, by our tests, and can be under half the real one."]}, "run_times": {"this_property": ["Our DFT code, r²SCAN DFPT permittivity and Born charges with their ground state (32 atoms, 54 k-points, further k-points of its own for the field's response): 4.1 min on 16 vCPUs (AMD EPYC).", "Our DFT code, RPA@r²SCAN dielectric matrix at one q-point with its ground state (32 atoms, 1 k-point, 2,643 empty bands, 100 eV screening cutoff): 2.4 min on 16 vCPUs (AMD EPYC).", "Our DFT code, DD-RSH-CAM single point, 2 runs (32 atoms, 32 k-points): 6.4 to 7.0 min each on 32 vCPUs (AMD EPYC).", "Our DFT code, DD-RSH-CAM's screened stand-in single point with band energies (32 atoms, 32 k-points, bands at 1 k-point): 7.0 min on 32 vCPUs (AMD EPYC).", "Our DFT code, r²SCAN single point (32 atoms, 3×3×3 k-mesh): 26 s on 4 vCPUs (AMD EPYC).", "Our DFT code, HSE06 single point with band energies (32 atoms, 32 k-points, bands at 1 k-point): 5.1 min on 32 vCPUs (AMD EPYC).", "Our DFT code, HSE06 single point (32 atoms, 32 k-points): 3.8 min on 32 vCPUs (AMD EPYC).", "Our DFT code, r²SCAN single point with band energies (32 atoms, 32 k-points, bands at 4 k-points): 14 s on 16 vCPUs (AMD EPYC).", "Our DFT code, r²SCAN DFPT Γ-point phonons, permittivity and Born charges with their ground state (32 atoms, 54 k-points, further k-points of its own for the field's response): 10 min on 16 vCPUs (AMD EPYC).", "pydefect, finite-size charge corrections, 11 runs: 2 to 4 s each on 4 vCPUs (AMD EPYC), summing to 28 s.", "Its runs, timed or not, include those on the perfect crystal, and the semilocal search for the defect's structures."]}}